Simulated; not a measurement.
{"formula": "Cu3Sn", "space_group": "Pmmn", "property": "vacancy", "of": {"defect": "Cu vacancy", "site": ["Cu", "4e", 0.25, 0.503, 0.6553], "charge": 0}, "method": {"name": "r²SCAN supercell, relaxed in a fixed cell", "program": "dft", "known_error": "In 25 pure metals the vacancy's energy was 0.3 eV from the measured one on average and up to 1.1 eV off; no alloy or metallic compound was checked, and of magnetic compounds only two oxides, whose O vacancies were 0.3 and 0.9 eV too high."}, "notes": ["It is in a supercell of 64 atoms that repeats every 10.2 Å.", "An element's sites are numbered in the order in which the structure lists them.", "The values leave out spin–orbit coupling.", "The remaining notes are on the crystal's structure and ground state.", "r²SCAN puts grey tin, the reference for Sn, about 0.1 eV per atom too far below white tin, the metal (against the real difference in Mehl et al., arXiv:2010.07168). So a metal's formation energy can be about 0.1 eV too high for each Sn atom, as our fit to measured intermetallics also finds, with a wide scatter. That changes its energy above the hull only where elemental Sn is a competing phase."], "caution": "Some of these results are doubtful; see the notes after them.", "structure": {"origin_choice": 2, "cell": {"a": 4.288, "b": 5.46, "c": 4.792}, "sites": [["Cu", "2a", 0.25, 0.25, 0.201], ["Cu", "4e", 0.25, 0.503, 0.6553], ["Sn", "2b", 0.25, 0.75, 0.1578]], "relaxed_in": "r²SCAN", "starting_structure": "a calculated one from the Materials Project"}, "values": {"formation_energy_with_its_atom_put_in_its_element_eV": 0.3, "the_same_with_no_atom_moved_eV": 0.45, "element_as": "fcc Cu (space group Fm-3m)", "change_of_net_moment_muB": 0.0}, "ground_state": {"method": "r²SCAN", "program": "dft", "energy_above_hull_meV_per_atom": 32, "magnetic_order": "none"}, "notes_on_the_results": {"notes": ["Of the sites that DFT relaxed, the cheapest is Cu2.", "Relaxing moves the nearest atoms: 8 Cu by between 0.10 Å inwards and 0.09 Å outwards; 4 Sn by 0.13 Å inwards on average.", "The final run's finer k-points raised the vacancy's energy by 0.12 eV, which is included. A learned potential (PET-OMat) gave DFT its first guesses, and found no other low minimum by pushing the atoms around this vacancy. Also relaxed: Cu1, 0.02 eV higher (its largest move is Sn's 0.10 Å).", "The crystal lies above a mixture that has elemental Cu, so Cu's chemical potential in it may be above the element's, which would raise the energy by as much.", "The remaining notes are on the crystal's structure and ground state.", "Another structure of this formula, one from the Materials Project in space group P6_3/mmc, lies 5 meV per atom below the crystal."]}, "run_times": {"this_property": ["The learned potential PET-OMat, relaxations of a supercell with a vacancy (63 atoms, 2 defect positions): 43 s on 16 vCPUs (Intel Xeon).", "r²SCAN relaxation in a fixed cell, 3 runs (3×3×3 k-mesh, 4 steps): from 75 s to 2.1 min (both of those: 63 atoms) on 16 vCPUs (AMD EPYC), summing to 5.1 min.", "r²SCAN single point, 6 runs (63 atoms): from 1.8 min (3×3×3 k-mesh, spin-polarised) to 5.1 min (189 k-points) on 16 vCPUs, summing to 20 min.", "r²SCAN single point, 4 runs: from 13 s (8 atoms, 216 k-points) to 2.9 min (63 atoms, 3×3×3 k-mesh) on 4 vCPUs, summing to 5.8 min.", "Together these used 7.3 vCPU-hours.", "Its runs, timed or not, include those on the perfect crystal, but not any shared ones behind its element's energy."]}}